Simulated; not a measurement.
{"series": "Responses to fields and strains: GaN with n Dy on cation sites, in a cell of 48 formula units, stress-free", "what_changes": "the number n", "about": "These values are gathered from the members' own records, and the series may have further members that aren't given here. A pair of members is compared in the methods that have both. The methods disagree on it if two put it in opposite orders, each by more than any stated margin, and it's otherwise too close to tell if one is within that margin. Signs are counted likewise. A percentage is null where the mean size is within the margin. Agreement between methods doesn't show that they're right.", "quantities": [{"quantity": "the wurtzite phase's static permittivity along c", "methods_and_checks": ["DFT, for one domain at 0 K, from structures that the learned potential PET-MAD proposed. Each functional has its own relaxations. Against measurements, the static permittivity of stress-free cells in r²SCAN+rVV10 had errors of +0 to +1% (2 values) in GaN."], "members": [{"member": "n = 0 (Ga48N48)", "r²SCAN+rVV10": 10.54, "r²SCAN": 10.63, "PBEsol": 11.19, "LDA": 10.7, "HSE06": 10.28}, {"member": "n = 2 (Ga46Dy2N48)", "r²SCAN+rVV10": 10.92, "r²SCAN": 11.01, "PBEsol": 11.57, "LDA": 11.09, "HSE06": 10.66}, {"member": "n = 4 (Ga44Dy4N48)", "r²SCAN+rVV10": 11.48, "r²SCAN": 11.57, "PBEsol": 12.16, "LDA": 11.68, "HSE06": 11.21}, {"member": "n = 8 (Ga40Dy8N48)", "r²SCAN+rVV10": 12.36, "r²SCAN": 12.46, "PBEsol": 13.07, "LDA": 12.6, "HSE06": 12.09}, {"member": "n = 12 (Ga36Dy12N48)", "r²SCAN+rVV10": 13.36, "r²SCAN": 13.46, "PBEsol": 14.1, "LDA": 13.65, "HSE06": 13.07}, {"member": "n = 16 (Ga32Dy16N48)", "r²SCAN+rVV10": 14.43, "r²SCAN": 14.53, "PBEsol": 15.21, "LDA": 14.72, "HSE06": 14.13}], "agreement": {"margin": 0.05, "all methods": {"on_each_member's_sign": {"agree": 6, "disagree": 0}, "on_each_pair's_order": {"agree": 15, "disagree": 0}}, "r²SCAN against r²SCAN+rVV10": {"on_each_member's_sign": {"agree": 6, "disagree": 0}, "on_each_pair's_order": {"agree": 15, "disagree": 0}, "mean_difference": 0.095, "mean_absolute_difference_as_percent_of_the_mean_size": 0.8, "mean_absolute_difference_in_changes_between_members_as_percent_of_their_mean_size": 0.3}, "PBEsol against r²SCAN+rVV10": {"on_each_member's_sign": {"agree": 6, "disagree": 0}, "on_each_pair's_order": {"agree": 15, "disagree": 0}, "mean_difference": 0.702, "mean_absolute_difference_as_percent_of_the_mean_size": 5.8, "mean_absolute_difference_in_changes_between_members_as_percent_of_their_mean_size": 3.4}, "LDA against r²SCAN+rVV10": {"on_each_member's_sign": {"agree": 6, "disagree": 0}, "on_each_pair's_order": {"agree": 15, "disagree": 0}, "mean_difference": 0.225, "mean_absolute_difference_as_percent_of_the_mean_size": 1.8, "mean_absolute_difference_in_changes_between_members_as_percent_of_their_mean_size": 3.8}, "HSE06 against r²SCAN+rVV10": {"on_each_member's_sign": {"agree": 6, "disagree": 0}, "on_each_pair's_order": {"agree": 15, "disagree": 0}, "mean_difference": -0.275, "mean_absolute_difference_as_percent_of_the_mean_size": 2.3, "mean_absolute_difference_in_changes_between_members_as_percent_of_their_mean_size": 1.0}}}, {"quantity": "the wurtzite phase's e33, in C/m²", "methods_and_checks": ["DFT, for one domain at 0 K, from structures that the learned potential PET-MAD proposed. Each functional has its own relaxations. This quantity wasn't checked against measurements in GaN."], "members": [{"member": "n = 0 (Ga48N48)", "r²SCAN+rVV10": 0.79, "r²SCAN": 0.73, "PBEsol": 0.75, "LDA": 0.81, "HSE06": 0.77}, {"member": "n = 2 (Ga46Dy2N48)", "r²SCAN+rVV10": 0.88, "r²SCAN": 0.82, "PBEsol": 0.85, "LDA": 0.91, "HSE06": 0.87}, {"member": "n = 4 (Ga44Dy4N48)", "r²SCAN+rVV10": 1.07, "r²SCAN": 1.0, "PBEsol": 1.04, "LDA": 1.11, "HSE06": 1.05}, {"member": "n = 8 (Ga40Dy8N48)", "r²SCAN+rVV10": 1.26, "r²SCAN": 1.19, "PBEsol": 1.25, "LDA": 1.32, "HSE06": 1.24}, {"member": "n = 12 (Ga36Dy12N48)", "r²SCAN+rVV10": 1.52, "r²SCAN": 1.44, "PBEsol": 1.53, "LDA": 1.61, "HSE06": 1.48}, {"member": "n = 16 (Ga32Dy16N48)", "r²SCAN+rVV10": 1.71, "r²SCAN": 1.63, "PBEsol": 1.73, "LDA": 1.8, "HSE06": 1.67}], "agreement": {"margin": 0.015, "all methods": {"on_each_member's_sign": {"agree": 6, "disagree": 0}, "on_each_pair's_order": {"agree": 15, "disagree": 0}}, "r²SCAN against r²SCAN+rVV10": {"on_each_member's_sign": {"agree": 6, "disagree": 0}, "on_each_pair's_order": {"agree": 15, "disagree": 0}, "mean_difference": -0.07, "mean_absolute_difference_as_percent_of_the_mean_size": 5.8, "mean_absolute_difference_in_changes_between_members_as_percent_of_their_mean_size": 2.4}, "PBEsol against r²SCAN+rVV10": {"on_each_member's_sign": {"agree": 6, "disagree": 0}, "on_each_pair's_order": {"agree": 15, "disagree": 0}, "mean_difference": -0.0133, "mean_absolute_difference_as_percent_of_the_mean_size": 1.9, "mean_absolute_difference_in_changes_between_members_as_percent_of_their_mean_size": 6.6}, "LDA against r²SCAN+rVV10": {"on_each_member's_sign": {"agree": 6, "disagree": 0}, "on_each_pair's_order": {"agree": 15, "disagree": 0}, "mean_difference": 0.055, "mean_absolute_difference_as_percent_of_the_mean_size": 4.6, "mean_absolute_difference_in_changes_between_members_as_percent_of_their_mean_size": 8.2}, "HSE06 against r²SCAN+rVV10": {"on_each_member's_sign": {"agree": 6, "disagree": 0}, "on_each_pair's_order": {"agree": 15, "disagree": 0}, "mean_difference": -0.025, "mean_absolute_difference_as_percent_of_the_mean_size": 2.1, "mean_absolute_difference_in_changes_between_members_as_percent_of_their_mean_size": 3.1}}}, {"quantity": "the wurtzite phase's d33 with its plane clamped, in pm/V", "methods_and_checks": ["DFT, for one domain at 0 K, from structures that the learned potential PET-MAD proposed. Each functional has its own relaxations. This quantity wasn't checked against measurements in GaN."], "members": [{"member": "n = 0 (Ga48N48)", "r²SCAN+rVV10": 1.96, "r²SCAN": 1.82, "PBEsol": 1.96, "LDA": 1.98, "HSE06": 1.92}, {"member": "n = 2 (Ga46Dy2N48)", "r²SCAN+rVV10": 2.39, "r²SCAN": 2.24, "PBEsol": 2.42, "LDA": 2.44, "HSE06": 2.37}, {"member": "n = 4 (Ga44Dy4N48)", "r²SCAN+rVV10": 3.18, "r²SCAN": 3.01, "PBEsol": 3.3, "LDA": 3.29, "HSE06": 3.13}, {"member": "n = 8 (Ga40Dy8N48)", "r²SCAN+rVV10": 4.36, "r²SCAN": 4.16, "PBEsol": 4.61, "LDA": 4.56, "HSE06": 4.31}, {"member": "n = 12 (Ga36Dy12N48)", "r²SCAN+rVV10": 5.98, "r²SCAN": 5.72, "PBEsol": 6.41, "LDA": 6.34, "HSE06": 5.86}, {"member": "n = 16 (Ga32Dy16N48)", "r²SCAN+rVV10": 7.7, "r²SCAN": 7.39, "PBEsol": 8.32, "LDA": 8.13, "HSE06": 7.55}], "agreement": {"margin": 0.05, "all methods": {"on_each_member's_sign": {"agree": 6, "disagree": 0}, "on_each_pair's_order": {"agree": 15, "disagree": 0}}, "r²SCAN against r²SCAN+rVV10": {"on_each_member's_sign": {"agree": 6, "disagree": 0}, "on_each_pair's_order": {"agree": 15, "disagree": 0}, "mean_difference": -0.205, "mean_absolute_difference_as_percent_of_the_mean_size": 4.8, "mean_absolute_difference_in_changes_between_members_as_percent_of_their_mean_size": 3.0}, "PBEsol against r²SCAN+rVV10": {"on_each_member's_sign": {"agree": 6, "disagree": 0}, "on_each_pair's_order": {"agree": 15, "disagree": 0}, "mean_difference": 0.242, "mean_absolute_difference_as_percent_of_the_mean_size": 5.7, "mean_absolute_difference_in_changes_between_members_as_percent_of_their_mean_size": 10.9}, "LDA against r²SCAN+rVV10": {"on_each_member's_sign": {"agree": 6, "disagree": 0}, "on_each_pair's_order": {"agree": 15, "disagree": 0}, "mean_difference": 0.195, "mean_absolute_difference_as_percent_of_the_mean_size": 4.6, "mean_absolute_difference_in_changes_between_members_as_percent_of_their_mean_size": 7.6}, "HSE06 against r²SCAN+rVV10": {"on_each_member's_sign": {"agree": 6, "disagree": 0}, "on_each_pair's_order": {"agree": 15, "disagree": 0}, "mean_difference": -0.0717, "mean_absolute_difference_as_percent_of_the_mean_size": 1.7, "mean_absolute_difference_in_changes_between_members_as_percent_of_their_mean_size": 2.2}}}, {"quantity": "the wurtzite phase's thickness coupling kt², in %", "methods_and_checks": ["DFT, for one domain at 0 K, from structures that the learned potential PET-MAD proposed. Each functional has its own relaxations. This quantity wasn't checked against measurements in GaN."], "members": [{"member": "n = 0 (Ga48N48)", "r²SCAN+rVV10": 1.6, "r²SCAN": 1.4, "PBEsol": 1.5, "LDA": 1.7, "HSE06": 1.6}, {"member": "n = 2 (Ga46Dy2N48)", "r²SCAN+rVV10": 2.1, "r²SCAN": 1.9, "PBEsol": 2.0, "LDA": 2.2, "HSE06": 2.1}, {"member": "n = 4 (Ga44Dy4N48)", "r²SCAN+rVV10": 3.2, "r²SCAN": 2.9, "PBEsol": 3.1, "LDA": 3.4, "HSE06": 3.2}, {"member": "n = 8 (Ga40Dy8N48)", "r²SCAN+rVV10": 4.8, "r²SCAN": 4.3, "PBEsol": 4.7, "LDA": 5.1, "HSE06": 4.8}, {"member": "n = 12 (Ga36Dy12N48)", "r²SCAN+rVV10": 7.1, "r²SCAN": 6.5, "PBEsol": 7.3, "LDA": 7.8, "HSE06": 7.0}, {"member": "n = 16 (Ga32Dy16N48)", "r²SCAN+rVV10": 9.4, "r²SCAN": 8.6, "PBEsol": 9.7, "LDA": 10.1, "HSE06": 9.2}], "agreement": {"margin": 0.15, "all methods": {"on_each_member's_sign": {"agree": 6, "disagree": 0}, "on_each_pair's_order": {"agree": 15, "disagree": 0}}, "r²SCAN against r²SCAN+rVV10": {"on_each_member's_sign": {"agree": 6, "disagree": 0}, "on_each_pair's_order": {"agree": 15, "disagree": 0}, "mean_difference": -0.433, "mean_absolute_difference_as_percent_of_the_mean_size": 9.2, "mean_absolute_difference_in_changes_between_members_as_percent_of_their_mean_size": 7.9}, "PBEsol against r²SCAN+rVV10": {"on_each_member's_sign": {"agree": 6, "disagree": 0}, "on_each_pair's_order": {"agree": 15, "disagree": 0}, "mean_difference": 0.0167, "mean_absolute_difference_as_percent_of_the_mean_size": 3.2, "mean_absolute_difference_in_changes_between_members_as_percent_of_their_mean_size": 5.2}, "LDA against r²SCAN+rVV10": {"on_each_member's_sign": {"agree": 6, "disagree": 0}, "on_each_pair's_order": {"agree": 15, "disagree": 0}, "mean_difference": 0.35, "mean_absolute_difference_as_percent_of_the_mean_size": 7.4, "mean_absolute_difference_in_changes_between_members_as_percent_of_their_mean_size": 8.8}, "HSE06 against r²SCAN+rVV10": {"on_each_member's_sign": {"agree": 6, "disagree": 0}, "on_each_pair's_order": {"agree": 15, "disagree": 0}, "mean_difference": -0.05, "mean_absolute_difference_as_percent_of_the_mean_size": 1.1, "mean_absolute_difference_in_changes_between_members_as_percent_of_their_mean_size": 2.3}}}, {"quantity": "the wurtzite phase's C33, in GPa", "methods_and_checks": ["DFT, for one domain at 0 K, from structures that the learned potential PET-MAD proposed. Each functional has its own relaxations. Against measurements, the stiffness of stress-free cells in r²SCAN+rVV10 had errors of −2 to +5% (5 values) in GaN."], "members": [{"member": "n = 0 (Ga48N48)", "r²SCAN+rVV10": 404.0, "r²SCAN": 399.0, "PBEsol": 382.0, "LDA": 409.0, "HSE06": 401.0}, {"member": "n = 2 (Ga46Dy2N48)", "r²SCAN+rVV10": 369.0, "r²SCAN": 365.0, "PBEsol": 349.0, "LDA": 373.0, "HSE06": 367.0}, {"member": "n = 4 (Ga44Dy4N48)", "r²SCAN+rVV10": 336.0, "r²SCAN": 332.0, "PBEsol": 316.0, "LDA": 338.0, "HSE06": 334.0}, {"member": "n = 8 (Ga40Dy8N48)", "r²SCAN+rVV10": 288.0, "r²SCAN": 286.0, "PBEsol": 271.0, "LDA": 289.0, "HSE06": 287.0}, {"member": "n = 12 (Ga36Dy12N48)", "r²SCAN+rVV10": 254.0, "r²SCAN": 252.0, "PBEsol": 238.0, "LDA": 253.0, "HSE06": 253.0}, {"member": "n = 16 (Ga32Dy16N48)", "r²SCAN+rVV10": 222.0, "r²SCAN": 220.0, "PBEsol": 208.0, "LDA": 222.0, "HSE06": 221.0}], "agreement": {"margin": 1.5, "all methods": {"on_each_member's_sign": {"agree": 6, "disagree": 0}, "on_each_pair's_order": {"agree": 15, "disagree": 0}}, "r²SCAN against r²SCAN+rVV10": {"on_each_member's_sign": {"agree": 6, "disagree": 0}, "on_each_pair's_order": {"agree": 15, "disagree": 0}, "mean_difference": -3.17, "mean_absolute_difference_as_percent_of_the_mean_size": 1.0, "mean_absolute_difference_in_changes_between_members_as_percent_of_their_mean_size": 1.8}, "PBEsol against r²SCAN+rVV10": {"on_each_member's_sign": {"agree": 6, "disagree": 0}, "on_each_pair's_order": {"agree": 15, "disagree": 0}, "mean_difference": -18.2, "mean_absolute_difference_as_percent_of_the_mean_size": 5.8, "mean_absolute_difference_in_changes_between_members_as_percent_of_their_mean_size": 4.2}, "LDA against r²SCAN+rVV10": {"on_each_member's_sign": {"agree": 6, "disagree": 0}, "on_each_pair's_order": {"agree": 15, "disagree": 0}, "mean_difference": 1.83, "mean_absolute_difference_as_percent_of_the_mean_size": 0.7, "mean_absolute_difference_in_changes_between_members_as_percent_of_their_mean_size": 3.3}, "HSE06 against r²SCAN+rVV10": {"on_each_member's_sign": {"agree": 6, "disagree": 0}, "on_each_pair's_order": {"agree": 15, "disagree": 0}, "mean_difference": -1.67, "mean_absolute_difference_as_percent_of_the_mean_size": 0.5, "mean_absolute_difference_in_changes_between_members_as_percent_of_their_mean_size": 1.1}}}]}